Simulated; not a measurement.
{"material": "amorphous SiO₂/largely crystalline HfO₂ with an oxide layer of 75% Dy and 25% Ca", "family": "dipole layers between amorphous silica and largely crystalline hafnia", "design": {"dopant": "Ca", "codopant": "Dy", "share": 75}, "added_cations_1e14_per_cm2": {"Ca": 1.81, "Dy": 5.44}, "method": "Learned potentials made this structure. NEP89 quenched the two films, and PET-MAD relaxed them, and then, with every mass set to 25 u, melted the middle of the stack at 5000 K, held it at 3200 K for 4.5 ps, cooled it to 1400 K in 9 ps and then to 100 K, and relaxed it. r²SCAN in our DFT code at 500 eV (PAW, Γ point, dipole correction) then relaxed it for up to 12 steps, towards 0.12 eV/Å. Atoms tagged 0 stayed where the potentials put them, and those tagged 2 moved as one body. The undoped stacks' and crystalline oxides' values were calculated beforehand in our DFT code, with the same PAW files. A threshold shift is the vacuum step of a blank, which is the same stack with a layer of HfO₂, less this stack's. The learned potential is poor for open 4f shells, so it melted Y in place of Dy, and only the DFT relaxation tells the two apart. There Dy is trivalent, with its 4f electrons held in the core, so their levels are left out of the gap.", "check_against_measurements": "This method missed its check: for six elements, differences between mean shifts were 0.32 V off, where 0.25 was allowed and predicting no change gives 0.44. That supports a large change's direction, and not its size. The other quantities are unchecked. No measured shift was compared for Ca. Measured with Dy alone, in other stacks: about −0.25 V from a 1 nm cap, of which an unknown share reached the interface (Van Elshocht et al., Journal of Vacuum Science and Technology B 27, 209, 2009).", "limits": "There is no silicon channel, gate metal or fixed charge, and the layer was put at the interface by hand. The potentials have no explicit long-range electrostatics. PET-MAD's energies favour large dipoles more than r²SCAN's do, so it probably exaggerates differences between layers. The slab's free faces can set its gap. The melt's height is fixed by an assumed volume for each oxide, which the added thickness mostly repeats.", "note": "This is one small glass. Its step scatters from glass to glass by 0.6 to 1.2 V, depending on the layer, so only the mean of many is a prediction. A state's shares are as our DFT code divides it among the atoms, and another division would give other shares.", "caution": "Some of these results are doubtful; see the notes after them.", "zero_of_the_shifts": "The blank only adds HfO₂ to HfO₂, which should shift nothing, yet its vacuum step lies 0.26 ± 0.05 V from that of the stack with no layer, for an unknown cause. So the zero of these shifts is unsure by about that much, and those from the blank were mostly more negative than the measured ones.", "threshold_shift_of_all_cells_V": {"mean": -0.595, "standard_error": 0.078, "cells": 128, "mean_from_the_stack_with_no_layer": -0.33}, "r2SCAN": {"vacuum_step_hafnia_less_silica_eV": -2.505, "slab_gap_eV": 2.863, "highest_filled_state_shares": {"O": 0.95, "Si": 0.05, "Hf": 0.0, "Dy": 0.0, "Ca": 0.0}, "lowest_empty_state_shares": {"O": 0.39, "Si": 0.0, "Hf": 0.61, "Dy": 0.0, "Ca": 0.0}, "threshold_shift_V": 1.731, "largest_force_left_eV_per_angstrom": 3.32, "dopants": {"Ca": {"effective_coordination_number": 4.88, "oxygen_bond_angstrom": 2.304, "share_of_its_oxygens_on_Si": 0.27, "share_of_its_oxygens_on_Hf": 0.73}, "Dy": {"effective_coordination_number": 5.38, "oxygen_bond_angstrom": 2.27, "share_of_its_oxygens_on_Si": 0.33, "share_of_its_oxygens_on_Hf": 0.71}}, "Si_O_Si_bridges": 42, "oxygens_on_one_Si": 12, "O_O_bonds": 0}, "structure_from_the_learned_potentials": {"cell_angstrom": [10.5, 10.5, 29.0], "elements": "O O O O O O Si O O O O Si O Si O O O O O O Si Si O O O Si O O Si Si O O Si O O O Si Si O O O Si O Si O Si O O O O O Si Si Si O O Si Si O Si O Si O Si O O O Si O O O Si O O O Hf O O O Hf Hf Hf O O O Hf Hf O O O O O O O O O O O Hf O O Hf O Hf O Hf O O Hf Hf O O Hf O O Hf Hf Hf O O O O O Hf Hf Hf O O O O O O Hf O O O Hf Hf O O Hf Hf O O Dy O O Ca O O O O O O Dy O O Ca Dy Dy O Dy Dy", "tags": "1000110101101101010001000110101111010011010010111001100011011011001000101211222212112122121222211111122121122121211221122221211112122112111222121111111111111111111", "positions_angstrom": [[2.592, 7.998, 8.999], [0.661, 9.747, 8.115], [6.392, 0.08, 5.85], [7.056, 6.276, 7.74], [0.627, 1.505, 10.601], [6.611, 4.472, 9.712], [3.548, 4.322, 8.362], [3.931, 2.36, 13.417], [1.014, 5.761, 5.492], [3.44, 5.094, 16.66], [4.646, 7.354, 15.25], [2.032, 4.522, 5.791], [5.446, 9.589, 16.656], [6.365, 9.046, 9.872], [0.21, 8.219, 5.997], [8.808, 2.207, 9.452], [8.786, 9.761, 6.84], [3.703, 5.631, 9.358], [6.623, 9.384, 8.265], [3.448, 2.837, 9.009], [7.683, 5.137, 8.671], [5.294, 8.832, 15.18], [4.848, 4.446, 7.393], [6.923, 8.059, 5.915], [3.56, 4.6, 5.139], [10.376, 6.234, 9.479], [6.804, 2.568, 11.549], [0.083, 6.417, 7.904], [1.946, 9.484, 9.112], [8.781, 2.547, 7.865], [4.265, 9.866, 14.38], [3.068, 6.943, 11.527], [1.767, 0.639, 11.372], [8.998, 8.966, 16.88], [0.452, 0.403, 5.737], [2.094, 3.595, 11.965], [10.4, 6.648, 6.294], [6.131, 1.59, 6.418], [0.789, 4.927, 9.976], [6.81, 0.468, 13.131], [1.228, 3.154, 5.342], [0.778, 4.403, 11.504], [7.602, 1.926, 6.977], [0.953, 1.858, 6.303], [6.272, 0.109, 10.518], [5.069, 4.354, 5.786], [8.793, 5.749, 9.708], [3.196, 1.387, 11.196], [9.92, 3.472, 11.661], [2.431, 1.623, 6.913], [10.278, 2.245, 7.357], [3.52, 2.795, 11.922], [9.64, 2.058, 10.837], [3.51, 1.493, 8.105], [5.62, 2.829, 5.466], [5.017, 1.381, 7.571], [7.087, 0.966, 11.623], [6.235, 4.075, 11.261], [8.871, 6.285, 5.807], [3.628, 7.159, 9.965], [1.669, 9.682, 10.703], [7.275, 6.494, 6.148], [6.711, 5.176, 12.363], [2.21, 6.545, 12.85], [2.263, 4.556, 7.403], [8.531, 4.134, 7.733], [7.494, 8.347, 10.717], [10.399, 9.663, 6.67], [6.222, 5.468, 5.394], [3.064, 0.186, 8.914], [0.034, 7.45, 10.448], [7.186, 9.444, 6.729], [2.299, 6.846, 18.17], [3.964, 10.212, 23.848], [3.898, 9.21, 19.223], [7.432, 10.415, 17.522], [9.201, 2.566, 21.847], [7.461, 7.772, 23.803], [7.466, 10.215, 23.851], [5.712, 3.813, 23.431], [5.899, 2.376, 19.667], [7.463, 1.155, 22.326], [7.523, 0.72, 15.702], [9.26, 0.834, 18.101], [3.962, 2.519, 23.798], [2.248, 8.091, 19.744], [3.967, 6.399, 22.325], [9.214, 0.035, 22.037], [2.495, 9.431, 16.527], [3.961, 4.962, 23.856], [0.71, 9.081, 18.906], [2.207, 2.559, 21.846], [0.467, 4.959, 23.861], [9.209, 7.813, 21.845], [5.716, 0.036, 22.034], [9.263, 7.767, 14.186], [0.466, 1.333, 20.28], [7.132, 9.13, 19.058], [2.038, 2.415, 19.652], [5.299, 4.096, 18.886], [1.937, 1.117, 18.029], [5.716, 9.064, 23.423], [5.71, 2.563, 21.843], [2.164, 9.829, 14.422], [7.462, 4.964, 23.86], [0.438, 10.311, 17.354], [2.955, 5.598, 13.965], [0.457, 2.517, 23.801], [9.211, 3.814, 23.435], [5.695, 7.953, 19.705], [5.715, 5.284, 22.041], [3.906, 1.645, 20.0], [7.464, 6.402, 22.331], [3.917, 6.7, 20.237], [2.374, 4.31, 19.167], [2.217, 9.061, 23.424], [0.468, 6.396, 22.328], [9.236, 7.079, 16.03], [3.863, 1.603, 16.132], [2.223, 7.808, 21.839], [7.456, 2.521, 23.804], [3.971, 7.77, 23.796], [9.215, 5.287, 22.048], [0.586, 5.507, 18.456], [3.963, 1.15, 22.323], [9.202, 2.236, 19.649], [0.629, 6.606, 20.159], [7.256, 6.626, 20.17], [0.02, 3.599, 18.908], [0.472, 7.767, 23.795], [4.616, 3.824, 11.339], [2.215, 5.281, 22.038], [9.214, 9.066, 23.428], [9.252, 6.309, 18.186], [7.492, 1.216, 20.269], [0.465, 10.208, 23.854], [3.932, 5.45, 18.542], [3.882, 0.23, 17.584], [5.492, 6.749, 18.125], [2.212, 0.033, 22.035], [0.463, 1.149, 22.328], [2.213, 3.813, 23.431], [0.508, 6.107, 16.353], [5.716, 7.812, 21.839], [5.644, 1.514, 14.685], [1.514, 0.458, 12.959], [7.696, 3.398, 19.038], [9.141, 8.087, 19.612], [0.796, 5.731, 12.5], [8.768, 0.933, 11.65], [5.798, 1.086, 18.13], [6.762, 8.572, 14.588], [0.353, 10.278, 15.339], [5.516, 3.789, 15.013], [6.112, 5.762, 14.444], [7.645, 5.896, 16.024], [1.933, 7.926, 13.804], [8.798, 7.055, 11.774], [7.257, 5.376, 18.279], [3.385, 3.617, 15.125], [4.975, 8.091, 9.985], [8.505, 9.875, 14.27], [2.571, 6.931, 15.898]]}, "structure_after_r2SCAN": {"cell_angstrom": [10.5, 10.5, 29.0], "elements": "O O O O O O Si O O O O Si O Si O O O O O O Si Si O O O Si O O Si Si O O Si O O O Si Si O O O Si O Si O Si O O O O O Si Si Si O O Si Si O Si O Si O Si O O O Si O O O Si O O O Hf O O O Hf Hf Hf O O O Hf Hf O O O O O O O O O O O Hf O O Hf O Hf O Hf O O Hf Hf O O Hf O O Hf Hf Hf O O O O O Hf Hf Hf O O O O O O Hf O O O Hf Hf O O Hf Hf O O Dy O O Ca O O O O O O Dy O O Ca Dy Dy O Dy Dy", "tags": "1000110101101101010001000110101111010011010010111001100011011011001000101211222212112122121222211111122121122121211221122221211112122112111222121111111111111111111", "positions_angstrom": [[2.582, 8.013, 8.932], [0.661, 9.747, 8.115], [6.392, 0.08, 5.85], [7.056, 6.276, 7.74], [0.453, 1.446, 10.557], [6.57, 4.494, 9.678], [3.548, 4.322, 8.362], [3.92, 2.371, 13.2], [1.014, 5.761, 5.492], [2.413, 4.749, 16.388], [4.226, 7.176, 15.187], [2.032, 4.522, 5.791], [4.867, 9.45, 16.544], [6.308, 9.06, 9.855], [0.21, 8.219, 5.997], [8.704, 2.19, 9.442], [8.786, 9.761, 6.84], [3.687, 5.648, 9.317], [6.623, 9.384, 8.265], [3.448, 2.837, 9.009], [7.683, 5.137, 8.671], [4.932, 8.613, 15.1], [4.848, 4.446, 7.393], [6.923, 8.059, 5.915], [3.56, 4.6, 5.139], [10.367, 6.216, 9.472], [6.609, 2.558, 11.454], [0.083, 6.417, 7.904], [1.944, 9.491, 9.091], [8.781, 2.547, 7.865], [4.057, 9.622, 14.132], [2.988, 6.966, 11.431], [1.612, 0.621, 11.33], [8.52, 8.856, 16.704], [0.452, 0.403, 5.737], [1.95, 3.53, 12.028], [10.4, 6.648, 6.294], [6.131, 1.59, 6.418], [0.745, 4.871, 9.958], [6.517, 0.478, 13.082], [1.228, 3.154, 5.342], [0.657, 4.373, 11.489], [7.602, 1.926, 6.977], [0.953, 1.858, 6.303], [6.123, 0.114, 10.463], [5.069, 4.354, 5.786], [8.78, 5.743, 9.715], [3.026, 1.371, 11.088], [9.806, 3.441, 11.659], [2.431, 1.623, 6.913], [10.278, 2.245, 7.357], [3.399, 2.781, 11.742], [9.488, 2.026, 10.844], [3.51, 1.493, 8.105], [5.62, 2.829, 5.466], [5.017, 1.381, 7.571], [6.889, 0.974, 11.592], [6.064, 4.058, 11.166], [8.871, 6.285, 5.807], [3.599, 7.172, 9.9], [1.611, 9.662, 10.674], [7.275, 6.494, 6.148], [6.419, 5.09, 12.353], [2.07, 6.626, 12.714], [2.263, 4.556, 7.403], [8.531, 4.134, 7.733], [7.433, 8.427, 10.761], [10.399, 9.663, 6.67], [6.222, 5.468, 5.394], [3.064, 0.186, 8.914], [0.037, 7.419, 10.449], [7.186, 9.444, 6.729], [1.608, 6.655, 17.868], [3.224, 9.989, 23.511], [3.225, 9.009, 18.964], [6.712, 10.381, 17.471], [8.46, 2.342, 21.509], [6.72, 7.549, 23.465], [6.726, 9.991, 23.514], [4.971, 3.59, 23.093], [5.161, 2.239, 19.364], [6.723, 0.931, 21.988], [7.0, 0.588, 15.66], [8.609, 0.74, 17.857], [3.221, 2.296, 23.46], [1.534, 7.863, 19.437], [3.226, 6.176, 21.987], [8.473, -0.188, 21.7], [1.977, 9.086, 16.406], [3.22, 4.739, 23.519], [0.05, 8.942, 18.723], [1.466, 2.336, 21.508], [-0.274, 4.736, 23.523], [8.468, 7.59, 21.508], [4.975, -0.187, 21.696], [8.917, 7.758, 13.993], [-0.264, 1.18, 19.97], [6.454, 8.865, 18.768], [1.323, 2.231, 19.346], [4.557, 3.86, 18.464], [1.316, 0.924, 17.77], [4.976, 8.841, 23.086], [4.969, 2.339, 21.505], [1.982, 10.044, 14.479], [6.721, 4.74, 23.523], [-0.302, 10.141, 17.134], [2.836, 5.558, 13.756], [-0.284, 2.294, 23.464], [8.47, 3.59, 23.098], [4.991, 7.674, 19.366], [4.975, 5.06, 21.703], [3.197, 1.404, 19.708], [6.723, 6.179, 21.993], [3.211, 6.453, 19.911], [1.659, 4.14, 19.005], [1.477, 8.838, 23.086], [-0.273, 6.173, 21.991], [8.546, 6.983, 15.736], [2.823, 0.95, 15.471], [1.482, 7.585, 21.501], [6.716, 2.297, 23.466], [3.23, 7.546, 23.459], [8.474, 5.064, 21.711], [-0.106, 5.322, 18.061], [3.223, 0.927, 21.986], [8.508, 2.137, 19.341], [-0.092, 6.391, 19.818], [6.519, 6.369, 19.831], [-0.655, 3.38, 18.466], [-0.269, 7.544, 23.458], [4.435, 3.85, 11.146], [1.474, 5.058, 21.701], [8.474, 8.842, 23.091], [8.542, 6.082, 17.872], [6.756, 0.968, 19.826], [-0.276, 9.985, 23.516], [3.168, 5.193, 18.181], [3.161, -0.052, 17.44], [4.742, 6.495, 17.79], [1.471, -0.19, 21.697], [-0.278, 0.926, 21.99], [1.472, 3.589, 23.093], [-0.17, 6.058, 16.058], [4.976, 7.588, 21.501], [5.116, 1.222, 14.644], [1.34, 0.56, 12.916], [6.955, 3.313, 18.926], [8.47, 7.841, 19.277], [0.672, 5.714, 12.45], [8.571, 0.961, 11.69], [4.999, 1.074, 17.716], [6.484, 8.451, 14.719], [-0.075, 10.288, 15.175], [4.777, 3.559, 15.244], [5.364, 5.429, 14.263], [7.005, 5.7, 15.694], [1.736, 7.954, 13.668], [8.743, 7.08, 11.739], [6.525, 5.156, 17.862], [2.703, 3.379, 14.736], [4.955, 8.075, 9.95], [8.143, 9.848, 14.211], [1.982, 6.838, 15.624]]}, "notes_on_the_results": {"known_limit": "Where our DFT code holds a lanthanide's 4f shell in the core, it uses pslibrary's PAW files with an added f projector. That projector was set by agreement with VASP, so a repeat in VASP isn't wholly independent. "}, "run_times": ["melt and quench of 2 cells with the learned potential PET-MAD, 64 runs (163 atoms): 2,611 to 8,496 s each on 4 vCPUs (AMD EPYC, Intel Xeon).", "r²SCAN relaxation in our DFT code, 128 runs (163 atoms): 133 to 1,072 s each on 16 vCPUs (AMD EPYC, Intel Xeon).", "HSE06 single point in our DFT code, 4 runs (163 atoms): 507 to 1,267 s each on 16 vCPUs (AMD EPYC, Intel Xeon)."]}